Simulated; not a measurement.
{"formula": "MgTiPt2Sb2", "space_group": "I-42d", "property": "spin–orbit splittings at the band edges", "method": {"name": "r²SCAN with spin–orbit coupling", "program": "dft", "known_error": "In our tests on 11 semiconductors with no atom heavier than tellurium, r²SCAN's split-off energies were typically 5% under the measured ones (in Carrier and Wei, arXiv:cond-mat/0403409), while its gaps are usually too narrow, and its spin splittings have had only one test against measurement (Sakano et al., arXiv:1205.3005)."}, "notes": ["The bands, and so the gap, were made self-consistent with spin–orbit coupling, with no atom moved.", "Coordinates of k are in the reciprocal axes of the conventional cell."], "caution": "The crystal's structure or ground state is in some doubt; see the notes after the results.", "structure": {"cell": {"a": 6.231, "c": 12.527}, "sites": [["Mg", "4a", 0, 0, 0], ["Ti", "4b", 0, 0, 0.5], ["Pt", "8d", 0.2706, 0.25, 0.125], ["Sb", "8c", 0, 0, 0.2441]], "relaxed_in": "r²SCAN", "starting_structure": "a calculated one from the Open Quantum Materials Database"}, "values": {"r²SCAN_gap_without_the_coupling_eV": 0.79, "r²SCAN_gap_with_the_coupling_eV": 0.69, "valence_top_at": "near k = (0.04, 0, 0)", "conduction_bottom_at": "near k = (0, 0, 0.67)", "valence_split_off_energy_eV": 0.49, "valence_spin_splitting_meV": 32, "valence_spin_splitting_coefficient_α_eV_Å": 0.38, "conduction_spin_splitting_meV": 0}, "ground_state": {"method": "r²SCAN", "program": "dft", "energy_above_hull_meV_per_atom": 0, "magnetic_order": "none"}, "notes_on_the_results": {"notes": ["Without the coupling, the valence edge at Γ has three levels within 157 meV. With it, the second pair of levels there lies 117 meV lower than the first, and the third 559 meV lower. That fits one threefold level which the crystal field has split, with a split-off energy of 485 meV, though the levels' orbitals weren't examined.", "Without the coupling, the conduction edge isn't a threefold level that lies clear of the other bands, so it gets no split-off energy.", "Spins at the valence edge: the band's two branches lie 32 meV apart. The edge lies 0.042 Å⁻¹ from Γ, where time reversal makes them meet, and 8.6 meV higher than the band there. Near Γ they part by 2αk, with a linear coefficient α of 0.38 eV Å across [0 0 1] and next to nothing along it. The spins turn the opposite way to k as k goes round the point, in Dresselhaus's pattern. Their component along any one axis makes up at most 50% of their squared length, with each direction of k weighted by its splitting squared. Rashba's pattern makes up 0% of the spins' squared length, with the same weights.", "Spins at the conduction edge: the band's two branches lie within 1 meV of each other. The edge lies 0.167 Å⁻¹ from the zone-boundary point k = (0, 0, 1), where time reversal makes them meet, and 12 meV lower than the band there. That is more than the splitting, so the edge has been moved by something else, and no linear coefficient describes it.", "The remaining notes are on the crystal's structure and ground state.", "Without spin–orbit coupling, a narrow gap in r²SCAN of a compound of Sb, Te, Hg or Tl can be too wide as well as too narrow."]}, "run_times": {"this_property": ["r²SCAN+SOC single point with band energies (12 atoms, 75 k-points, with a search for the band edges over many further k-points): 44 s on 16 vCPUs (AMD EPYC)."]}}